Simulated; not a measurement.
{"formula": "MnNiZn", "space_group": "Imm2", "property": "magnetocrystalline anisotropy and orbital moments", "method": {"name": "r²SCAN with spin–orbit coupling, in the projected form, by second variation, summed by tetrahedra", "program": "dft", "known_error": "On 20 ferromagnetic metals in our tests, given their measured structures and orders, it had the measured easy direction for 16 and the anisotropy constant within a factor of two for 10, but another order can reverse its sign. r²SCAN has no unique form for spins that can tilt. On 60 random magnets with small cells, in the DFT code but with smearing, older PAW data and coarser k-meshes, the spin–orbit part in its multicollinear form, which we trust less, differed from the projected form's by a median of 21%, and had the other sign for 6. In the projected form, second variation came within 10% of self-consistent runs for 56 of the 58 of those that had both."}, "notes": ["The anisotropy field is 2K/M, the magnetic hardness is √(K/μ₀M²), and the bound on the energy product is for a coercivity as large as that field.", "The anisotropy is for 0 K, and includes the dipolar energy. We haven't tested the orbital moments against measurements.", "The remaining notes are on the crystal's structure and ground state.", "r²SCAN can give a metal moments that are too large, or that the real one lacks, and can choose the wrong order.", "r²SCAN's large moments on Mn made several metals' volumes over 5% too large in our tests."], "values": {"anisotropy_constant_MJ_per_m3": 0.65, "anisotropy_energy_meV_per_magnetic_atom": 0.077, "easy_axis": "a", "hard_axis": "c", "direction_is_clear_of_the_k_point_error": true, "anisotropy_field_T": 1.2, "magnetic_hardness_parameter": 0.69, "bound_on_the_energy_product_kJ_per_m3": 344, "spin_magnetisation_T": 1.32, "orbital_moments_μB": {"spins along a": {"Mn": 0.014, "Ni": 0.032}, "spins along b": {"Mn": 0.014, "Ni": 0.038}}}, "structure": {"cell": {"a": 2.846, "b": 3.257, "c": 8.202}, "sites": [["Mn", "2a", 0, 0, 0], ["Ni", "2a", 0, 0, 0.3412], ["Zn", "2a", 0, 0, 0.6808]], "relaxed_in": "r²SCAN", "starting_structure": "a calculated one from the Alexandria database"}, "ground_state": {"method": "r²SCAN", "program": "dft", "energy_above_hull_meV_per_atom": 16, "magnetic_order": "ferromagnetic"}, "notes_on_the_results": {"notes": ["Spin–orbit coupling is added to the collinear state by second variation. In r²SCAN the spin moments within atomic spheres are Mn 3.71, Ni 0.61, Zn −0.04 μB. The magnetic atoms are taken to be those of Mn and Ni.", "The easiest direction is a. Spins along b cost 0.077 meV per magnetic atom more, and along c, the hardest, 0.087. The barrier between the first two is K = 0.65 MJ/m³, to within about 0.03 from the k-points and how they are summed.", "In meV per magnetic atom, the energy along b less that along a is made of +0.064 from spin–orbit coupling in second variation with smearing, −0.001 from removing the smearing and +0.015 from the dipolar fields between the atoms (without a sample's shape). Half the change in each element's spin–orbit energy is Mn +0.011, Ni +0.060, Zn −0.008. That splits what two elements cause together equally between them, and would add up to the first part if second order were exact.", "Orbital moments are means over a site's atoms, projected on orthogonalised (Löwdin) atomic orbitals, in second variation, and positive where parallel to the atom's spin.", "The dipolar part is summed over the spin density of the run without spin–orbit coupling. It leaves out each atom's field on itself, taking an atom to be all the points that lie nearest to it.", "In its projected form, r²SCAN sees the spin density only along the direction that is being tested, so a tilt of the spins away from that direction has no exchange field.", "The finest k-mesh has 30,375 points. The directions' energies are summed on it by tetrahedra, which have no smearing but converge more slowly with the k-mesh. The density, the spin and orbital moments and the elements' shares have a Gaussian smearing of 0.1 eV. The PAW data and the cutoff, of 528 eV, are the defaults of the DFT code."]}, "run_times": {"this_property": ["r²SCAN single point (3 atoms, 1,125 k-points, spin-polarised): 31 s on 4 vCPUs (Intel Xeon).", "NumPy and SciPy, dipolar sum over the spin density: 2 s on 4 vCPUs (Intel Xeon).", "r²SCAN single point with force-theorem magnetic anisotropy, continued from the converged state, 2 runs (3 atoms, 1,125 k-points, spin-polarised): 3.8 min (9,000-point k-mesh for the non-self-consistent bands) and 8.4 min (30,375-point k-mesh for the non-self-consistent bands) on 4 vCPUs (Intel Xeon).", "Together these used 51 vCPU-minutes."]}}